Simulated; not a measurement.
{"formula": "La5CoGe2", "space_group": "Pbam", "property": "orbital make-up of the electronic states", "method": {"name": "r²SCAN, with Löwdin's projections of the states", "program": "our DFT code", "known_error": "In our tests on 61 crystals, our DFT code and VASP agreed within 0.05 eV on a centre and 1 point on a share nine times in ten, but another choice of orbitals often changes a share by 10 to 60% of itself, and typically moves a centre by 0.1 eV, or by 0.3 for an early metal's d and 0.7 for a metal's p."}, "notes": ["Our DFT code projects the states on free atoms' orbitals, made orthogonal by Löwdin's method, and our own script averages over energy, so counts and shares are approximate.", "A shell's centre is the mean energy of the middle 80% of its filled states, over all its element's atoms, and its marks are the means around their 10% and 90% points. Its count includes its share of the bonds, so a formally empty shell has one too.", "Energies are from the Fermi level, and states are counted down to −12 eV, or −17 for La 5d, Ge 4s and Ge 4p. A shell may have gaps between its marks, so its centre is a mean and needn't be a level. Weight in a distant band can pull a mark far out, and the centre too.", "Densities of states are of both spins, and are converged to about 5%, except beside narrow peaks and in dips. Those at the Fermi level are averaged over about 0.1 eV, so beside a steep edge they take in its tail.", "The rest of the states lies in shells that aren't named, such as most elements' outer s, or in no orbital, as between the atoms. Most metals' empty p shells aren't projected on, so their neighbours' counts and shares take in part of that weight.", "The d shell of La is wide enough to take in part of the neighbours' states, so its weight in the filled states and at the Fermi level can be too high.", "The f shell of La is empty in the free atom, so its count is mixed in from other states, and its weight in the filled states and at the Fermi level depends much on the projection.", "The remaining notes are on the crystal's structure and ground state.", "r²SCAN puts the magnetic metals Cr, Fe and Co too low in energy beside many of their compounds, so one that has been made can seem unstable, most of all where that element is among its competing phases."], "caution": "The crystal's structure or ground state is in some doubt; see the notes after the results.", "values": {"filled_shells": {"La 5d": {"electrons_per_atom": 2.2, "centre_eV": -1.61, "lower_mark_eV": -4.4, "upper_mark_eV": -0.3}, "La 4f": {"electrons_per_atom": 0.2, "centre_eV": -1.27, "lower_mark_eV": -2.6, "upper_mark_eV": -0.3}, "Co 3d": {"electrons_per_atom": 7.9, "centre_eV": -1.82, "lower_mark_eV": -2.2, "upper_mark_eV": -1.2}, "Ge 4s": {"electrons_per_atom": 1.4, "centre_eV": -7.74, "lower_mark_eV": -8.0, "upper_mark_eV": -7.1}, "Ge 4p": {"electrons_per_atom": 3.0, "centre_eV": -1.56, "lower_mark_eV": -2.6, "upper_mark_eV": -0.7}}, "states_at_the_fermi_level_per_eV_per_atom": 0.57, "mean_states_per_eV_per_atom_in_ranges_from_the_fermi_level": {"−1.5 to 0 eV": 0.94, "−0.3 to 0 eV": 0.59, "0 to 0.3 eV": 0.77, "0 to 1.5 eV": 1.04}, "shares_at_the_fermi_level_percent": {"La 5d": 68, "Ge 4p": 8, "La 4f": 7, "Co 3d": 5, "the rest": 12}, "states_at_the_fermi_level_per_eV_per_atom_of_its_element": {"La 5d": 0.62, "La 4f": 0.064, "Co 3d": 0.22, "Ge 4s": 0.006, "Ge 4p": 0.17}}, "structure": {"cell": {"a": 8.142, "b": 11.961, "c": 4.685}, "sites": [["La", "2a", 0, 0, 0], ["La", "4g", 0.1217, 0.3057, 0], ["La", "4h", 0.1998, 0.5714, 0.5], ["Co", "2c", 0, 0.5, 0], ["Ge", "4h", 0.0884, 0.8306, 0.5]], "relaxed_in": "r²SCAN", "starting_structure": "a guess, made by putting other elements into a known structure and scaling its cell"}, "ground_state": {"method": "r²SCAN", "program": "our DFT code", "energy_above_hull_meV_per_atom": 8, "magnetic_order": "ferrimagnetic", "kind_of_order_is_decided_in_this_method": false}, "notes_on_the_results": {"notes": ["Within 1.5 eV of the Fermi level the density of states, per eV and atom and averaged over about 0.1 eV, is highest (1.67) at −1.45 eV. It stays above half of that from −2.53 to −0.83 eV, which reaches beyond those 1.5 eV. Within 1.5 eV of the Fermi level it is lowest (0.51) at −0.05 eV.", "The remaining notes are on the crystal's structure and ground state.", "The crystal lies 8 meV per atom above another structure of this formula, one from Alexandria in space group Pnma.", "The magnetic order is undecided, since the lowest states are too close to rank with confidence. DFT often gives a metal weak moments that the real one lacks, so this one's may not be real."]}, "run_times": {"this_property": ["Our DFT code, r²SCAN single point with density of states, 2 runs (16 atoms, 672-point k-mesh for the density of states, spin-polarised): 3.0 min (120 k-points) and 5.7 min (420 k-points) on 16 vCPUs (AMD EPYC)."]}}